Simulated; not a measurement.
{"formula": "RbUBS4", "space_group": "P2_1/m", "property": "magnetic ground state among collinear orders", "method": {"name": "r²SCAN", "program": "dft", "known_error": "On compounds of Ce, Yb and the actinides in our tests, it told rightly whether a magnet has a net moment or is an antiferromagnet in 29 of 41, and gave moments to 30 of 43 that have no magnetic order. Its competing phases and elements may have used any of our builds. Put on one zero, their energies agreed within 0.13 meV per atom in nine of ten, but about one magnetic run in fifty ended in another state."}, "notes": ["The moments are spins alone, and a site's is that within a sphere whose radius is about 0.4 of its atom's shortest bond.", "The values with spin–orbit coupling rest on a further run, with no atom moved and the spins started along c. All the others leave it out. A small change in an actinide's spin doesn't show that the coupling matters little.", "A partly filled 5f shell has several states in r²SCAN, and a calculation can end in one that is up to 0.1 eV per atom above the lowest, with another gap and another ranking of the magnetic orders.", "The moments on uranium are the spins alone, without the orbital moment, which opposes the spin and is usually as large or larger. The real moments on uranium, and their order, may be quite different, or they may vanish.", "r²SCAN puts the filled 5f levels of uranium too high and the empty ones too low, so the real gap may be much wider than r²SCAN's."], "caution": "Some of these results are doubtful; see the notes after them.", "structure": {"cell": {"a": 6.056, "b": 6.359, "c": 9.057, "beta": 109.59}, "sites": [["Rb", "2e", 0.2106, 0.25, 0.4371], ["U", "2e", 0.6901, 0.25, 0.948], ["B", "2e", 0.1287, 0.25, 0.83], ["S", "2e", 0.1624, 0.25, 0.0534], ["S", "2e", 0.8072, 0.25, 0.6902], ["S", "4f", 0.2944, 0.0067, 0.7928]], "relaxed_in": "r²SCAN", "starting_structure": "a calculated one from the Alexandria database"}, "values": {"magnetic_order": "ferromagnetic", "kind_of_order_is_decided_in_this_method": false, "net_moment_μB_per_formula_unit": 2.0, "magnetisation_T": 0.14, "site_moments_μB": {"U": 1.92}, "with_spin_orbit": {"sizes_of_spin_moments_μB": {"U": 1.82}, "net_spin_moment_μB_per_formula_unit": 1.91}, "without_it_on_the_same_k_points": {"sizes_of_spin_moments_μB": {"U": 1.92}, "net_spin_moment_μB_per_formula_unit": 2.0}, "list_of_orders": [{"order": "parallel spins", "energy_meV_per_magnetic_atom": 0}, {"order": "spins opposed in none of the U–U pairs at 4.21 Å, none at 4.77 Å, none at 6.06 Å, none at 6.36 Å and all at 8.29 Å", "energy_meV_per_magnetic_atom": 0.1}, {"order": "spins opposed in none of the U–U pairs at 4.21 Å, all at 4.77 Å, all at 6.06 Å, none at 6.36 Å and none at 8.29 Å", "energy_meV_per_magnetic_atom": 3.5}, {"order": "spins opposed in 1/4 of the U–U pairs at 4.21 Å, 1/4 at 4.77 Å, half at 6.06 Å, half at 6.36 Å and 1/4 at 8.29 Å", "energy_meV_per_magnetic_atom": 3.5}, {"order": "spins opposed in half of the U–U pairs at 4.21 Å, half at 4.77 Å, none at 6.06 Å, all at 6.36 Å and half at 8.29 Å", "energy_meV_per_magnetic_atom": 6.1}]}, "ground_state": {"method": "r²SCAN", "program": "dft", "energy_above_hull_meV_per_atom": 0}, "notes_on_the_results": {"notes": ["By their coarse meshes of k-points, the list's energies can be several meV off.", "The magnetic order is undecided, since the lowest states are too close to rank with confidence. One of them has opposed spins and no net moment, and the values are for another. The pairs that S bridges at over 140° are U–S–U at 6.36 Å (148°).", "This is the lowest state found from 12 collinear starts. The list's distances and energies, per U, are from rougher runs with fewer k-points, on the structure relaxed from parallel spins. With the full k-points, and relaxed only where that promised a gain, the best other state lies 0.1 meV per U higher. In the rougher runs, an opposed order at +3.6 meV per U has a gap in r²SCAN that is 0.20 eV wider than parallel spins'. The list leaves out further states, from +3.6 up."]}}